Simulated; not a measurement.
{"formula": "Rb2TlMoCl6", "space_group": "P2_1/m", "property": "relaxed structure and formation energy", "method": {"name": "r²SCAN+U+rVV10 (U = 2.7 eV on Mo)", "program": "our DFT code", "known_error": "On oxides and halides with a U in our tests, it missed measured formation enthalpies by 0.03 eV per atom and volumes by 2% on average. Its competing phases and elements may have used any of our builds. Put on one zero, their energies agreed within 0.13 meV per atom in nine of ten, but about one magnetic run in fifty ended in another state."}, "notes": ["A learned potential took the relaxation's first steps, and DFT finished it. No distortion of lower symmetry was looked for, except any that an order of spins or orbitals brings, so the crystal may be unstable against one.", "The values with spin–orbit coupling rest on a further run, with no atom moved and the spins started along c. All the others leave it out. In our tests on six compounds, our DFT code and VASP differed by 0.01 eV per atom on average in the coupling's effect on the formation energy.", "The hull is built from a list of measured and predicted phases of these elements, in the same method. Most of those were relaxed by a learned potential and then loosely by DFT, which in a few left the potential's cell as it was.", "The energies of the metals with a U, and of O₂, F₂ and Cl₂, each have a shift that is fitted to measured formation enthalpies.", "A label such as Rb1 counts that element's sites, in the structure's order.", "The formation energy is relative to bcc Rb, hcp Tl, Mo's fitted energy and Cl₂'s fitted energy.", "Our list of phases has no other structure of this formula, so none was compared.", "r²SCAN+U+rVV10 can choose the wrong magnetic order, or give one to a crystal that really has none."], "caution": "Some of these results are doubtful; see the notes after them.", "values": {"formation_energy_eV_per_atom": -1.679, "energy_above_hull_meV_per_atom": 15, "band_gap_eV": 3.42, "gap_is_direct": false, "least_direct_gap_eV": 3.47, "density_g_per_cm3": 3.73, "volume_Å3_per_atom": 30.44, "magnetic_order": "antiferromagnetic", "kind_of_order_is_decided_in_this_method": true, "net_moment_μB_per_formula_unit": 0.0, "formation_energy_with_spin_orbit_eV_per_atom": -1.66, "band_gap_with_spin_orbit_eV": 3.23, "dimensions_of_bonding": 3, "is_polar": false, "nearest_neighbours_Å": {"Mo–Cl": 2.46, "Tl–Cl": 2.99, "Rb–Cl": 3.27}, "neighbours": {"Rb1": "9 Cl at 3.30 to 3.64 Å", "Rb2": "11 Cl at 3.27 to 3.89 Å", "Tl": "6 Cl at 2.99 to 3.18 Å", "Mo": "6 Cl (2 at 2.46, 1 at 2.47 and 3 at 2.48 Å) [MoCl₆ octahedron]", "Cl1, Cl2 and Cl4": "1 Mo at 2.46 to 2.48 Å, 1 Tl at 2.99 to 3.18 Å and 3 Rb at 3.27 to 3.64 Å", "Cl3": "1 Mo at 2.48 Å, 1 Tl at 3.06 Å and 4 Rb at 3.32 to 3.89 Å"}, "lowest_mixture_of_other_formulas": [{"formula": "Rb3Mo2Cl9", "space_group": "P6_3/mmc", "share_of_atoms": 0.7, "formation_energy_eV_per_atom": -1.771, "structure_is_from": "the Materials Project"}, {"formula": "TlCl", "space_group": "Pm-3m", "share_of_atoms": 0.2, "formation_energy_eV_per_atom": -1.158, "structure_is_from": "the Materials Project"}, {"formula": "RbCl", "space_group": "Pm-3m", "share_of_atoms": 0.1, "formation_energy_eV_per_atom": -2.226, "structure_is_from": "the Materials Project"}], "energy_above_that_mixture_meV_per_atom": 15}, "structure": {"cell": {"a": 8.014, "b": 7.188, "c": 10.774, "beta": 101.26}, "sites": [["Rb", "2e", 0.1792, 0.25, 0.0551], ["Rb", "2e", 0.2358, 0.25, 0.5144], ["Tl", "2e", 0.6749, 0.25, 0.219], ["Mo", "2e", 0.7938, 0.25, 0.7208], ["Cl", "2e", 0.765, 0.25, 0.9448], ["Cl", "2e", 0.824, 0.25, 0.4963], ["Cl", "4f", 0.0219, 0.0126, 0.7674], ["Cl", "4f", 0.4244, 0.5055, 0.3215]], "relaxed_in": "r²SCAN+U+rVV10 (U = 2.7 eV on Mo)", "before_relaxation": {"source": "a calculated one from the Alexandria database", "space_group": "Pmmn", "origin_choice": 2, "cell": {"a": 7.353, "b": 10.95, "c": 8.451}, "sites": [["Rb", "4e", 0.25, 0.0346, 0.1889], ["Tl", "2a", 0.25, 0.25, 0.6952], ["Mo", "2b", 0.25, 0.75, 0.797], ["Cl", "4e", 0.25, 0.5246, 0.798], ["Cl", "4f", 0.5086, 0.25, 0.4042], ["Cl", "4f", 0.517, 0.25, 0.9913]]}}, "notes_on_the_results": {"notes": ["The crystal's relaxation began in space group Pmmn with 20 atoms in the primitive cell, and didn't keep that symmetry.", "Through its 6 Cl, Tl shares corners with 6 Mo. Through its 6 Cl, Mo shares corners with 6 Tl. That count leaves out Rb.", "The RbCl in the mixture lies 5 meV per atom below its usual form, which is in space group Fm-3m (COD 9009736).", "Occupations of the d shells' natural orbitals, out of 1 for each spin, with U = 2.7 eV on Mo: Mo, majority 0.99 × 3, 0.35 × 2 and minority 0.29 × 2, 0.10 × 3.", "The band gap is indirect, from the zone-boundary point k = (0, 0, 0.5) to the zone-boundary point k = (0, 0.5, 0). The least direct gap lies at the zone-boundary point k = (0, 0.5, 0.5). Here k is in the reciprocal axes of the conventional cell.", "The gap in r²SCAN+U+rVV10 may be too narrow, but a U on Mo or W can also open a gap in a crystal that is really a metal."]}, "run_times": {"relaxation_and_ground_state": ["The learned potential PET-MAD, first guess at the structure, which DFT may not use (20 atoms): 15 s on 4 vCPUs (AMD EPYC).", "Our DFT code, r²SCAN+U+rVV10 single point, 6 runs (20 atoms): from 22 s (12 k-points, light settings) to 46 s (16 k-points, spin-polarised) on 4 vCPUs (Intel Xeon), summing to 3.8 min.", "Our DFT code, r²SCAN+U+rVV10 single point, 17 runs (spin-polarised): from 16 s (40 atoms, 9 k-points, light settings) to 70 s (40 atoms, 40 k-points) on 16 vCPUs (Intel Xeon), summing to 9.1 min.", "Our DFT code, r²SCAN+U+rVV10 relaxation, 6 runs (spin-polarised): from 31 s (20 atoms, 72 k-points, 2 steps) to 2.6 min (40 atoms, 40 k-points, 10 steps) on 16 vCPUs (Intel Xeon), summing to 5.7 min.", "Our DFT code, r²SCAN+U+rVV10 single point with band energies, 3 runs (20 atoms, spin-polarised): from 13 s (12 k-points, bands at 9 k-points) to 84 s (60 k-points, bands at 36 k-points) on 16 vCPUs (Intel Xeon), summing to 2.8 min.", "Our DFT code, r²SCAN+U+rVV10+SOC single point with band energies, 2 runs (20 atoms, 12 k-points): 31 s (bands at 9 k-points) and 87 s (with a search for the band edges over many further k-points) on 16 vCPUs (Intel Xeon).", "Together these used 5.5 vCPU-hours."]}}